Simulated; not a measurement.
{"material": "amorphous Y₀.₆La₀.₄O₁.₅ on InAs", "family": "amorphous insulators on silicon, germanium and other cubic channels", "design": {"channel": "InAs", "host": "Y", "guest": "La", "share": 0.4, "nitrogen": 0}, "what": "one periodic stack of partly crystallised Y₀.₆La₀.₄O₁.₅ and InAs(001), with two interfaces", "formula": "In48La23Y35As40O99", "method": "A stack is periodic, with two abrupt interfaces on InAs(001), and has no native oxide, interlayer, hydrogen or fixed charge. Both of the channel's faces end in In. The insulator has just enough extra anions to take the electrons of the faces' cut bonds. The insulator was melted and quenched between the faces by the learned potential PET-MAD, with every mass set to 25 u, under restraints that keep the channel whole, its back bonds free of anions, the anions apart and the film unpolarised. Then r²SCAN relaxed it for up to about eight steps at one k-point, with the channel's inner planes held, and lined up the two sides by the potentials at their atoms. The insulator's edges are medians over 6 cells of the glass alone, which PET-MAD quenched and r²SCAN relaxed. They are from PBE0 with 1/ε∞ of exact exchange, in one snapshot of PET-MAD's zero-point and 300 K vibrations. The channel's edges are HSE06's at r²SCAN's lattice, with the valence edge raised as spin–orbit coupling raises r²SCAN's. The code is our DFT code, but for the channel's lattice and spin–orbit shift and the glass's ε∞, which are VASP's.", "check_against_measurements": {"summary": "This method failed its check, against internal photoemission from one group on 12 channels and photoemission from seven groups on silicon. Between channels, a change in the insulator's conduction edge over the channel's valence edge was 0.68 eV off (root mean square), where 0.5 was allowed and predicting no change gives 0.70. A change of insulator was 0.69 eV off for electrons, against 0.64, and 0.87 for holes, against 0.92. Without silica, both were about twice as far off as predicting no change. Against internal photoemission, the conduction edges of insulators other than silica lay 0.5 eV too low on silicon, on average, and 0.5 eV too high on germanium. Barriers for holes were 0.7 eV too high on average, and Al₂O₃'s and HfO₂'s on silicon 0.9 to 2.3 eV too high. Nine of the alloy channels weren't compared, SiGe among them. The channel's gap, which the barrier for electrons subtracts, is unchecked, as are the density, the permittivity and the bonds.", "properties": {}}, "caveats": ["The potential feels no long-range field, and it sets where the ions near the interface end up, and so the interface's dipole. Melting eight pairs again in r²SCAN moved their mean barriers by up to 0.7 eV, and the standard errors leave that out.", "A stack has a gap if r²SCAN gives it over 0.3 eV at its one k-point. The others are averaged in, and the mean is unsound if they are the majority.", "By our own rule, a cell is partly crystallised if its cations' strongest Bragg peak is over half a perfect crystal's. Glassy ones have 0.15 to 0.4 of it, and some lie between.", "The hybrid's gaps of these glasses can miss those of real films by about 2 eV either way. Silica's is 9.9 eV against a measured 8.9 (Afanas'ev and Stesmans, 2000)."], "this_stack": {"electron_barrier_ev": 3.045, "hole_barrier_ev": 2.059, "r2scan_gap_at_one_k_point_ev": 1.24}, "mean_of_all_stacks": {"electron_barrier_ev": 3.129, "hole_barrier_ev": 1.969, "percent_with_a_gap": 100.0}, "partly_crystallised": true, "strongest_bragg_peak_of_the_cations": 0.788, "mean_atom_of_the_channel_faces": {"bonds_to_insulator_anions": 2.438, "bonds_to_insulator_cations": 0.0, "bonds_along_the_face": 0.0, "share_with_under_four_bonds": 0.0}, "largest_force_left_ev_angstrom": 0.079, "quench_ps": 13.8, "structure_from_learned_potential": {"lattice_angstrom": [[12.219, 0.0, 0.0], [0.0, 12.219, 0.0], [0.0, 0.0, 34.166]], "sites_fractional": [["In", 0.032, 0.0476, 0.4456], ["In", 0.2625, 0.282, 0.4416], ["In", 0.9911, 0.4746, 0.4438], ["In", 0.2577, 0.7694, 0.4406], ["In", 0.5284, 0.0352, 0.4541], ["In", 0.7451, 0.2559, 0.4382], ["In", 0.5021, 0.4928, 0.4686], ["In", 0.7195, 0.7264, 0.4495], ["As", 0.1262, 0.3814, 0.3955], ["As", 0.3814, 0.1292, 0.4047], ["As", 0.1213, 0.8914, 0.4011], ["As", 0.3869, 0.6234, 0.4075], ["As", 0.6104, 0.3903, 0.4052], ["As", 0.8765, 0.1244, 0.4011], ["As", 0.6171, 0.876, 0.4053], ["As", 0.8775, 0.6272, 0.4067], ["In", 0.0001, 0.2495, 0.355], ["In", 0.2571, 0.0071, 0.3568], ["In", 0.0006, 0.7514, 0.3578], ["In", 0.2619, 0.5139, 0.3572], ["In", 0.5027, 0.2545, 0.3579], ["In", 0.745, 0.9905, 0.3577], ["In", 0.498, 0.7493, 0.3583], ["In", 0.7493, 0.5014, 0.3591], ["As", 0.125, 0.125, 0.3129], ["As", 0.375, 0.375, 0.3129], ["As", 0.125, 0.625, 0.3129], ["As", 0.375, 0.875, 0.3129], ["As", 0.625, 0.125, 0.3129], ["As", 0.875, 0.375, 0.3129], ["As", 0.625, 0.625, 0.3129], ["As", 0.875, 0.875, 0.3129], ["In", 0.0, 0.0, 0.2682], ["In", 0.25, 0.25, 0.2682], ["In", 0.0, 0.5, 0.2682], ["In", 0.25, 0.75, 0.2682], ["In", 0.5, 0.0, 0.2682], ["In", 0.75, 0.25, 0.2682], ["In", 0.5, 0.5, 0.2682], ["In", 0.75, 0.75, 0.2682], ["As", 0.125, 0.375, 0.2235], ["As", 0.375, 0.125, 0.2235], ["As", 0.125, 0.875, 0.2235], ["As", 0.375, 0.625, 0.2235], ["As", 0.625, 0.375, 0.2235], ["As", 0.875, 0.125, 0.2235], ["As", 0.625, 0.875, 0.2235], ["As", 0.875, 0.625, 0.2235], ["In", 0.0, 0.25, 0.1788], ["In", 0.25, 0.0, 0.1788], ["In", 0.0, 0.75, 0.1788], ["In", 0.25, 0.5, 0.1788], ["In", 0.5, 0.25, 0.1788], ["In", 0.75, 0.0, 0.1788], ["In", 0.5, 0.75, 0.1788], ["In", 0.75, 0.5, 0.1788], ["As", 0.125, 0.125, 0.1341], ["As", 0.375, 0.375, 0.1341], ["As", 0.125, 0.625, 0.1341], ["As", 0.375, 0.875, 0.1341], ["As", 0.625, 0.125, 0.1341], ["As", 0.875, 0.375, 0.1341], ["As", 0.625, 0.625, 0.1341], ["As", 0.875, 0.875, 0.1341], ["In", 0.0003, 0.0017, 0.089], ["In", 0.2518, 0.2485, 0.0866], ["In", 0.0022, 0.4991, 0.0903], ["In", 0.2504, 0.7514, 0.0885], ["In", 0.4983, 0.0039, 0.0873], ["In", 0.7441, 0.2568, 0.0889], ["In", 0.5027, 0.5006, 0.0888], ["In", 0.7433, 0.7581, 0.0884], ["As", 0.1413, 0.3959, 0.0445], ["As", 0.3887, 0.1351, 0.039], ["As", 0.1286, 0.8818, 0.0402], ["As", 0.3881, 0.637, 0.0432], ["As", 0.6241, 0.3818, 0.0402], ["As", 0.8856, 0.1432, 0.0451], ["As", 0.6305, 0.8884, 0.0375], ["As", 0.8796, 0.6343, 0.0464], ["In", 0.9948, 0.2934, 0.0039], ["In", 0.2745, 0.9939, 0.9972], ["In", 0.0278, 0.727, 0.0007], ["In", 0.2841, 0.5098, 0.9937], ["In", 0.5021, 0.2793, 0.9844], ["In", 0.7507, 0.0425, 0.9995], ["In", 0.4864, 0.7758, 0.9938], ["In", 0.7662, 0.5067, 0.0007], ["O", 0.8204, 0.8095, 0.4881], ["La", 0.2744, 0.2795, 0.6961], ["O", 0.5728, 0.4409, 0.6191], ["O", 0.6991, 0.4583, 0.694], ["Y", 0.504, 0.2961, 0.8834], ["O", 0.6932, 0.3697, 0.8682], ["O", 0.342, 0.3591, 0.9752], ["O", 0.7283, 0.5636, 0.5629], ["O", 0.6583, 0.1437, 0.4732], ["Y", 0.5045, 0.281, 0.6388], ["O", 0.1268, 0.9224, 0.7211], ["O", 0.7762, 0.6641, 0.8], ["O", 0.6137, 0.1339, 0.8867], ["O", 0.6543, 0.4443, 0.7886], ["La", 0.3241, 0.0555, 0.6091], ["O", 0.1298, 0.8731, 0.9238], ["O", 0.6899, 0.8822, 0.8875], ["Y", 0.5169, 0.5426, 0.8186], ["O", 0.1387, 0.1711, 0.4713], ["O", 0.0161, 0.9647, 0.4992], ["O", 0.4296, 0.1036, 0.5006], ["O", 0.3628, 0.5871, 0.9428], ["Y", 0.0078, 0.2959, 0.8724], ["La", 0.2586, 0.7876, 0.6942], ["O", 0.5312, 0.2463, 0.8202], ["O", 0.9074, 0.2715, 0.8173], ["O", 0.8997, 0.4078, 0.5516], ["O", 0.8258, 0.9739, 0.9498], ["O", 0.4082, 0.47, 0.7733], ["Y", 0.5218, 0.7942, 0.8713], ["La", 0.2767, 0.5195, 0.6269], ["O", 0.5891, 0.3873, 0.5163], ["Y", 0.7787, 0.8278, 0.8283], ["O", 0.45, 0.708, 0.8141], ["O", 0.8662, 0.3561, 0.4702], ["O", 0.1279, 0.353, 0.8231], ["Y", 0.0169, 0.2997, 0.7675], ["Y", 0.7524, 0.0659, 0.6155], ["Y", 0.7556, 0.5565, 0.7476], ["O", 0.5594, 0.7391, 0.9397], ["O", 0.6236, 0.6739, 0.7242], ["O", 0.4409, 0.6392, 0.6215], ["O", 0.3188, 0.8841, 0.4801], ["O", 0.5936, 0.753, 0.5657], ["O", 0.1272, 0.635, 0.8932], ["Y", 0.7683, 0.3396, 0.9249], ["O", 0.1334, 0.3993, 0.9115], ["La", 0.9973, 0.5236, 0.6911], ["O", 0.0925, 0.4554, 0.6326], ["Y", 0.5043, 0.319, 0.7597], ["La", 0.5321, 0.0513, 0.8238], ["O", 0.4714, 0.0047, 0.7574], ["O", 0.0819, 0.4493, 0.4963], ["O", 0.9077, 0.4415, 0.8923], ["La", 0.7624, 0.7697, 0.9358], ["La", 0.7626, 0.4852, 0.6281], ["O", 0.6038, 0.8683, 0.8157], ["Y", 0.7813, 0.2885, 0.7036], ["O", 0.441, 0.8614, 0.6826], ["O", 0.892, 0.4181, 0.7393], ["Y", 0.5384, 0.5511, 0.924], ["O", 0.7232, 0.5596, 0.9441], ["O", 0.1207, 0.1955, 0.6708], ["Y", 0.7758, 0.0492, 0.8877], ["La", 0.7898, 0.7439, 0.582], ["O", 0.2168, 0.0328, 0.5547], ["La", 0.2451, 0.4829, 0.8657], ["La", 0.022, 0.0514, 0.9351], ["O", 0.5918, 0.9251, 0.4976], ["Y", 0.753, 0.4598, 0.5129], ["Y", 0.5522, 0.2052, 0.5329], ["O", 0.0421, 0.208, 0.5665], ["O", 0.6405, 0.1462, 0.9718], ["O", 0.5807, 0.3728, 0.9384], ["Y", 0.7467, 0.796, 0.6898], ["Y", 0.9974, 0.7846, 0.4934], ["O", 0.4739, 0.361, 0.6982], ["O", 0.1043, 0.1276, 0.8726], ["O", 0.9072, 0.1603, 0.728], ["O", 0.8532, 0.7197, 0.8748], ["O", 0.0678, 0.2197, 0.9565], ["La", 0.535, 0.5659, 0.5669], ["O", 0.1393, 0.41, 0.7287], ["Y", 0.5275, 0.8048, 0.6268], ["Y", 0.0229, 0.7852, 0.8848], ["O", 0.8707, 0.1975, 0.9047], ["O", 0.9062, 0.6094, 0.6229], ["Y", 0.0211, 0.5294, 0.9333], ["Y", 0.7242, 0.2703, 0.8145], ["O", 0.1256, 0.1458, 0.7781], ["La", 0.0342, 0.0123, 0.5774], ["La", 0.2676, 0.975, 0.8852], ["La", 0.5232, 0.5479, 0.6827], ["O", 0.9512, 0.7097, 0.9463], ["O", 0.9257, 0.1055, 0.6301], ["O", 0.3159, 0.2863, 0.8744], ["O", 0.1478, 0.6822, 0.4771], ["La", 0.0209, 0.5498, 0.5736], ["O", 0.9265, 0.9484, 0.8726], ["O", 0.3418, 0.405, 0.4728], ["O", 0.46, 0.9668, 0.8816], ["O", 0.6123, 0.6289, 0.8696], ["O", 0.4226, 0.6062, 0.5095], ["O", 0.8713, 0.6728, 0.7148], ["O", 0.6767, 0.9221, 0.7304], ["La", 0.7619, 0.9915, 0.5119], ["O", 0.4601, 0.1882, 0.586], ["O", 0.2264, 0.0703, 0.945], ["O", 0.8839, 0.3571, 0.6547], ["O", 0.8998, 0.9031, 0.784], ["O", 0.1315, 0.8698, 0.8356], ["O", 0.6953, 0.1226, 0.5575], ["O", 0.4487, 0.4721, 0.8711], ["O", 0.3303, 0.3532, 0.6357], ["O", 0.969, 0.7183, 0.5484], ["La", 0.0238, 0.0237, 0.8203], ["La", 0.5517, 0.0375, 0.6945], ["O", 0.6611, 0.9292, 0.6448], ["La", 0.5181, 0.8098, 0.7582], ["O", 0.2173, 0.5967, 0.809], ["O", 0.3451, 0.2254, 0.7598], ["O", 0.3156, 0.0492, 0.8216], ["Y", 0.0006, 0.3004, 0.5161], ["O", 0.8905, 0.4054, 0.9739], ["O", 0.1141, 0.6688, 0.7188], ["O", 0.8972, 0.9074, 0.697], ["Y", 0.2487, 0.5376, 0.7505], ["Y", 0.9876, 0.8029, 0.7368], ["Y", 0.2716, 0.757, 0.8181], ["O", 0.362, 0.8701, 0.9661], ["O", 0.3304, 0.7823, 0.8792], ["O", 0.6602, 0.5843, 0.476], ["O", 0.6808, 0.692, 0.6405], ["O", 0.1342, 0.9746, 0.6322], ["O", 0.422, 0.9061, 0.5883], ["O", 0.6644, 0.1843, 0.6586], ["Y", 0.2532, 0.7265, 0.9343], ["Y", 0.2545, 0.2244, 0.8182], ["O", 0.1453, 0.6138, 0.9765], ["O", 0.3273, 0.6003, 0.6954], ["O", 0.2159, 0.5513, 0.5634], ["La", 0.7832, 0.5482, 0.8546], ["La", 0.2832, 0.0237, 0.7559], ["Y", 0.246, 0.2543, 0.9354], ["Y", 0.0261, 0.0391, 0.6818], ["Y", 0.2464, 0.5441, 0.5022], ["La", 0.4565, 0.8325, 0.5277], ["O", 0.751, 0.0753, 0.8191], ["O", 0.6751, 0.2077, 0.7507], ["O", 0.8342, 0.9382, 0.5725], ["O", 0.3984, 0.1341, 0.6702], ["Y", 0.5284, 0.0509, 0.9335], ["O", 0.4296, 0.1891, 0.9345], ["Y", 0.0189, 0.2741, 0.6269], ["Y", 0.2631, 0.0469, 0.4972], ["Y", 0.7943, 0.0388, 0.7555], ["O", 0.3134, 0.8212, 0.7579]]}, "structure_after_r2scan": {"lattice_angstrom": [[12.219, 0.0, 0.0], [0.0, 12.219, 0.0], [0.0, 0.0, 34.166]], "sites_fractional": [["In", 0.0251, 0.0402, 0.4475], ["In", 0.2562, 0.2744, 0.4422], ["In", 0.9832, 0.4629, 0.4455], ["In", 0.2504, 0.7646, 0.4425], ["In", 0.5244, 0.0279, 0.4566], ["In", 0.7396, 0.2458, 0.4388], ["In", 0.493, 0.483, 0.4705], ["In", 0.7095, 0.7165, 0.4524], ["As", 0.1221, 0.3782, 0.3964], ["As", 0.3799, 0.1254, 0.4053], ["As", 0.1181, 0.8885, 0.4017], ["As", 0.383, 0.6212, 0.4088], ["As", 0.607, 0.3846, 0.4063], ["As", 0.8746, 0.1204, 0.4009], ["As", 0.6158, 0.871, 0.4067], ["As", 0.8738, 0.6225, 0.4091], ["In", 0.9976, 0.2467, 0.3556], ["In", 0.2551, 0.0051, 0.3577], ["In", 0.9967, 0.7476, 0.359], ["In", 0.2593, 0.5116, 0.3583], ["In", 0.5001, 0.2515, 0.3584], ["In", 0.7427, 0.9872, 0.3586], ["In", 0.4953, 0.747, 0.3593], ["In", 0.7459, 0.4977, 0.3603], ["As", 0.125, 0.125, 0.3129], ["As", 0.375, 0.375, 0.3129], ["As", 0.125, 0.625, 0.3129], ["As", 0.375, 0.875, 0.3129], ["As", 0.625, 0.125, 0.3129], ["As", 0.875, 0.375, 0.3129], ["As", 0.625, 0.625, 0.3129], ["As", 0.875, 0.875, 0.3129], ["In", 0.0, 0.0, 0.2682], ["In", 0.25, 0.25, 0.2682], ["In", 0.0, 0.5, 0.2682], ["In", 0.25, 0.75, 0.2682], ["In", 0.5, 0.0, 0.2682], ["In", 0.75, 0.25, 0.2682], ["In", 0.5, 0.5, 0.2682], ["In", 0.75, 0.75, 0.2682], ["As", 0.125, 0.375, 0.2235], ["As", 0.375, 0.125, 0.2235], ["As", 0.125, 0.875, 0.2235], ["As", 0.375, 0.625, 0.2235], ["As", 0.625, 0.375, 0.2235], ["As", 0.875, 0.125, 0.2235], ["As", 0.625, 0.875, 0.2235], ["As", 0.875, 0.625, 0.2235], ["In", 0.0, 0.25, 0.1788], ["In", 0.25, 0.0, 0.1788], ["In", 0.0, 0.75, 0.1788], ["In", 0.25, 0.5, 0.1788], ["In", 0.5, 0.25, 0.1788], ["In", 0.75, 0.0, 0.1788], ["In", 0.5, 0.75, 0.1788], ["In", 0.75, 0.5, 0.1788], ["As", 0.125, 0.125, 0.1341], ["As", 0.375, 0.375, 0.1341], ["As", 0.125, 0.625, 0.1341], ["As", 0.375, 0.875, 0.1341], ["As", 0.625, 0.125, 0.1341], ["As", 0.875, 0.375, 0.1341], ["As", 0.625, 0.625, 0.1341], ["As", 0.875, 0.875, 0.1341], ["In", 0.0008, 0.9991, 0.0883], ["In", 0.2532, 0.2441, 0.0868], ["In", 0.0036, 0.4968, 0.09], ["In", 0.2489, 0.7513, 0.0891], ["In", 0.5016, 0.9982, 0.0861], ["In", 0.7453, 0.2535, 0.0886], ["In", 0.5073, 0.4953, 0.0894], ["In", 0.7444, 0.755, 0.0878], ["As", 0.1379, 0.3861, 0.0453], ["As", 0.3836, 0.1262, 0.0396], ["As", 0.1244, 0.8725, 0.0397], ["As", 0.3828, 0.627, 0.0482], ["As", 0.6219, 0.3724, 0.0403], ["As", 0.878, 0.1316, 0.045], ["As", 0.6196, 0.8674, 0.0379], ["As", 0.8786, 0.6269, 0.0462], ["In", 0.9932, 0.2776, 0.0051], ["In", 0.2732, 0.979, 0.9969], ["In", 0.0286, 0.7126, 0.9994], ["In", 0.2853, 0.4968, 0.9975], ["In", 0.4983, 0.2594, 0.9853], ["In", 0.7411, 0.0199, 0.0017], ["In", 0.4716, 0.7412, 0.9903], ["In", 0.7692, 0.4923, 0.0013], ["O", 0.8042, 0.7861, 0.4959], ["La", 0.2651, 0.2569, 0.6968], ["O", 0.5642, 0.4181, 0.6201], ["O", 0.6918, 0.4352, 0.6947], ["Y", 0.4996, 0.2753, 0.8849], ["O", 0.6886, 0.3516, 0.8683], ["O", 0.3392, 0.349, 0.9743], ["O", 0.7203, 0.5468, 0.5634], ["O", 0.6567, 0.1357, 0.4754], ["Y", 0.4964, 0.2594, 0.6412], ["O", 0.1193, 0.8984, 0.7213], ["O", 0.7656, 0.6414, 0.8003], ["O", 0.6119, 0.1151, 0.8895], ["O", 0.6416, 0.42, 0.7881], ["La", 0.3158, 0.0337, 0.6099], ["O", 0.1271, 0.8494, 0.9266], ["O", 0.6883, 0.8633, 0.8865], ["Y", 0.5101, 0.5163, 0.8219], ["O", 0.1335, 0.1622, 0.473], ["O", 0.981, 0.9571, 0.4991], ["O", 0.4256, 0.1046, 0.5009], ["O", 0.3829, 0.5959, 0.9553], ["Y", 0.0032, 0.2748, 0.8716], ["La", 0.2529, 0.7614, 0.6962], ["O", 0.527, 0.2242, 0.8221], ["O", 0.9021, 0.2464, 0.8178], ["O", 0.891, 0.3926, 0.5527], ["O", 0.8166, 0.956, 0.9515], ["O", 0.3851, 0.4325, 0.7847], ["Y", 0.5173, 0.7723, 0.8718], ["La", 0.2671, 0.4977, 0.6285], ["O", 0.5804, 0.3773, 0.5184], ["Y", 0.7705, 0.8051, 0.8273], ["O", 0.4417, 0.679, 0.8156], ["O", 0.8604, 0.3442, 0.4712], ["O", 0.1226, 0.3319, 0.8227], ["Y", 0.0088, 0.2737, 0.7666], ["Y", 0.7445, 0.0455, 0.617], ["Y", 0.746, 0.5325, 0.7481], ["O", 0.5646, 0.7243, 0.9396], ["O", 0.6155, 0.6498, 0.7251], ["O", 0.4286, 0.6195, 0.623], ["O", 0.3176, 0.8807, 0.48], ["O", 0.5832, 0.7344, 0.5669], ["O", 0.1295, 0.6145, 0.8944], ["Y", 0.7676, 0.3242, 0.9248], ["O", 0.1296, 0.3776, 0.9109], ["La", 0.9876, 0.5007, 0.6926], ["O", 0.0827, 0.4354, 0.6334], ["Y", 0.4952, 0.2968, 0.7615], ["La", 0.5285, 0.0291, 0.8237], ["O", 0.4659, 0.9812, 0.7586], ["O", 0.0729, 0.4407, 0.4983], ["O", 0.9058, 0.4224, 0.8927], ["La", 0.761, 0.7526, 0.9344], ["La", 0.7557, 0.467, 0.6286], ["O", 0.5945, 0.8438, 0.8165], ["Y", 0.7716, 0.2663, 0.7044], ["O", 0.4345, 0.8378, 0.6844], ["O", 0.8818, 0.3941, 0.7411], ["Y", 0.5404, 0.5313, 0.9262], ["O", 0.7232, 0.5387, 0.9445], ["O", 0.1067, 0.1781, 0.6737], ["Y", 0.772, 0.0295, 0.888], ["La", 0.7806, 0.7281, 0.5807], ["O", 0.2083, 0.0182, 0.554], ["La", 0.2379, 0.4572, 0.8616], ["La", 0.0179, 0.0336, 0.9352], ["O", 0.5825, 0.9171, 0.4999], ["Y", 0.745, 0.447, 0.5132], ["Y", 0.5493, 0.1939, 0.5356], ["O", 0.0307, 0.1923, 0.5673], ["O", 0.6225, 0.1197, 0.9776], ["O", 0.5816, 0.3508, 0.9404], ["Y", 0.7384, 0.7719, 0.6902], ["Y", 0.9844, 0.7732, 0.495], ["O", 0.4636, 0.3425, 0.7008], ["O", 0.0986, 0.1093, 0.8742], ["O", 0.8999, 0.138, 0.7293], ["O", 0.852, 0.7008, 0.8736], ["O", 0.0695, 0.1992, 0.9602], ["La", 0.5267, 0.5465, 0.5686], ["O", 0.1299, 0.3873, 0.7298], ["Y", 0.5179, 0.7838, 0.6276], ["Y", 0.0208, 0.7651, 0.8853], ["O", 0.8677, 0.1791, 0.9064], ["O", 0.8964, 0.595, 0.624], ["Y", 0.0212, 0.5084, 0.9334], ["Y", 0.7185, 0.2483, 0.8144], ["O", 0.1198, 0.1235, 0.7788], ["La", 0.0257, 0.9978, 0.5782], ["La", 0.2646, 0.9551, 0.8854], ["La", 0.5175, 0.5288, 0.682], ["O", 0.95, 0.6887, 0.946], ["O", 0.9175, 0.0859, 0.6316], ["O", 0.3124, 0.2643, 0.874], ["O", 0.1428, 0.6801, 0.4803], ["La", 0.0118, 0.5348, 0.575], ["O", 0.9283, 0.9313, 0.8766], ["O", 0.3331, 0.3974, 0.4744], ["O", 0.4566, 0.9463, 0.8821], ["O", 0.609, 0.6067, 0.871], ["O", 0.4139, 0.596, 0.5116], ["O", 0.8629, 0.6502, 0.7161], ["O", 0.67, 0.8959, 0.7318], ["La", 0.758, 0.9795, 0.5138], ["O", 0.4573, 0.1671, 0.5882], ["O", 0.2247, 0.0518, 0.9448], ["O", 0.875, 0.3364, 0.6562], ["O", 0.8952, 0.8803, 0.7852], ["O", 0.1277, 0.8488, 0.8377], ["O", 0.6931, 0.1099, 0.5597], ["O", 0.4412, 0.4548, 0.8764], ["O", 0.3229, 0.3308, 0.6369], ["O", 0.9649, 0.7066, 0.5499], ["La", 0.0199, 0.0024, 0.8213], ["La", 0.5445, 0.0138, 0.6955], ["O", 0.6538, 0.9056, 0.6458], ["La", 0.5104, 0.7844, 0.7589], ["O", 0.2003, 0.58, 0.809], ["O", 0.3397, 0.1991, 0.7595], ["O", 0.308, 0.0282, 0.822], ["Y", 0.9931, 0.2879, 0.5173], ["O", 0.8911, 0.3904, 0.9747], ["O", 0.1058, 0.6446, 0.7196], ["O", 0.8877, 0.8877, 0.6991], ["Y", 0.2393, 0.5118, 0.7527], ["Y", 0.9807, 0.7806, 0.7369], ["Y", 0.2654, 0.7351, 0.8193], ["O", 0.3599, 0.8558, 0.9664], ["O", 0.3282, 0.7616, 0.8804], ["O", 0.651, 0.5719, 0.4768], ["O", 0.6668, 0.6656, 0.6418], ["O", 0.1284, 0.9628, 0.6325], ["O", 0.4114, 0.8834, 0.5893], ["O", 0.6557, 0.1609, 0.6612], ["Y", 0.2488, 0.7088, 0.9346], ["Y", 0.2517, 0.2036, 0.8173], ["O", 0.1458, 0.5967, 0.9775], ["O", 0.3241, 0.5762, 0.6997], ["O", 0.2072, 0.5348, 0.5655], ["La", 0.7803, 0.5286, 0.8548], ["La", 0.2776, 0.0002, 0.7557], ["Y", 0.2427, 0.2371, 0.9353], ["Y", 0.0181, 0.019, 0.6826], ["Y", 0.2366, 0.5359, 0.5043], ["La", 0.4494, 0.8126, 0.528], ["O", 0.7467, 0.05, 0.8201], ["O", 0.6682, 0.1825, 0.7524], ["O", 0.8256, 0.9221, 0.5746], ["O", 0.3884, 0.111, 0.6718], ["Y", 0.5226, 0.0296, 0.9342], ["O", 0.4245, 0.1705, 0.9355], ["Y", 0.0095, 0.2552, 0.6281], ["Y", 0.2629, 0.0427, 0.4978], ["Y", 0.789, 0.0141, 0.7555], ["O", 0.3059, 0.7973, 0.7599]]}, "definitions": "The barrier for holes is the channel's valence edge less the insulator's, and that for electrons is the insulator's conduction edge less the channel's. By our own rule, the glass's valence edge passes over one filled level for every 20 anions, which in oxides usually puts it 0.2 to 0.7 eV under the highest, and with nitrogen can put it further. Its conduction edge passes over up to as many empty levels that are spread over fewer than ten atoms.", "run_times": ["r²SCAN and HSE06 on the channel's crystal in our DFT code (8 atoms): 52 s on 16 vCPUs (AMD EPYC).", "melt, quench and vibrations of the glass with PET-MAD, 6 runs (95 atoms): 1,734 to 2,114 s each on 4 vCPUs (AMD EPYC).", "r²SCAN relaxation of the glass in our DFT code, 6 runs (95 atoms): 116 to 530 s each on 16 vCPUs (AMD EPYC, Intel Xeon).", "levels of the glass in our DFT code, once with HSE06 and twice with dielectric-dependent PBE0, 6 runs (95 atoms): 254 to 1,457 s each on 16 vCPUs (AMD EPYC, Intel Xeon).", "melt and quench of the insulator on the channel with PET-MAD, 10 runs (245 atoms): 675 to 1,575 s each on 16 vCPUs (AMD EPYC, Intel Xeon).", "r²SCAN relaxation of the stack in our DFT code, 10 runs (245 atoms): 369 to 1,183 s each on 16 vCPUs (AMD EPYC, Intel Xeon)."]}